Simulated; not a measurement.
{"formula": "Cs3TeO4Cl", "space_group": "P-43m", "property": "orbital make-up of the electronic states", "method": {"name": "r²SCAN+rVV10, with Löwdin's projections of the states", "program": "our DFT code", "known_error": "In our tests on 61 crystals, our DFT code and VASP agreed within 0.05 eV on a centre and 1 point on a share nine times in ten, but another choice of orbitals often changes a share by 10 to 60% of itself, and typically moves a centre by 0.1 eV, or by 0.3 for an early metal's d and 0.7 for a metal's p."}, "notes": ["Our DFT code projects the states on free atoms' orbitals, made orthogonal by Löwdin's method, and our own script averages over energy, so counts and shares are approximate.", "A shell's centre is the mean energy of the middle 80% of its filled states, over all its element's atoms, and its marks are the means around their 10% and 90% points. Its count includes its share of the bonds, so a formally empty shell has one too.", "What a shell has below the lowest energy that is counted, as in the 2s bands of N, O and F, is left out, so its count can be short.", "Energies are from the valence-band top, and states are counted down to −12 eV, or −17 for Cs 5p and Te 5s. A shell may have gaps between its marks, so its centre is a mean and needn't be a level. Weight in a distant band can pull a mark far out, and the centre too.", "The shares of the highest filled and the lowest empty state are means over any states that are degenerate with them. Those within 0.3 eV can differ, since a flatter band nearby can outweigh that state.", "The empty d shell of Cs isn't projected on, so the other atoms' shares take in part of that weight.", "These states are calculated without spin–orbit coupling, which would split Cs 5p and Te 5p.", "The remaining notes are on the crystal's structure and ground state.", "The gap in r²SCAN+rVV10 is typically 20 to 30% too narrow, by our tests."], "caution": "Some of these results are doubtful; see the notes after them.", "values": {"filled_shells": {"Cs 5p": {"electrons_per_atom": 6.0, "centre_eV": -5.98, "lower_mark_eV": -6.3, "upper_mark_eV": -5.6}, "Te 5s": {"electrons_per_atom": 0.7, "centre_eV": -7.58, "lower_mark_eV": -7.6, "upper_mark_eV": -6.9}, "Te 5p": {"electrons_per_atom": 1.4, "centre_eV": -3.34, "lower_mark_eV": -3.4, "upper_mark_eV": -2.7}, "Cl 3p": {"electrons_per_atom": 5.8, "centre_eV": -0.72, "lower_mark_eV": -2.0, "upper_mark_eV": -0.3}, "O 2p": {"electrons_per_atom": 5.0, "centre_eV": -1.08, "lower_mark_eV": -3.9, "upper_mark_eV": -0.1}}, "shares_within_0.3_eV_of_the_valence_band_top_percent": {"O 2p": 87, "Cl 3p": 9, "the rest": 3}, "shares_within_0.3_eV_of_the_conduction_band_bottom_percent": {"O 2p": 30, "Te 5s": 17, "the rest": 53}, "shares_of_the_highest_filled_state_percent": {"O 2p": 97, "the rest": 3}, "shares_of_the_lowest_empty_state_percent": {"O 2p": 25, "Te 5s": 14, "the rest": 61}}, "structure": {"cell": {"a": 6.419}, "sites": [["Cs", "3c", 0, 0.5, 0.5], ["Te", "1a", 0, 0, 0], ["Cl", "1b", 0.5, 0.5, 0.5], ["O", "4e", 0.1647, 0.1647, 0.1647]], "relaxed_in": "r²SCAN+rVV10", "starting_structure": "a calculated one, made by putting other elements into a structure from the Materials Project or the Crystallography Open Database and relaxing it with the learned potential PET-OMat"}, "ground_state": {"method": "r²SCAN+rVV10", "program": "our DFT code", "energy_above_hull_meV_per_atom": 78, "magnetic_order": "none"}, "notes_on_the_results": {"notes": ["The highest energy at which Cs 5p holds most of the states is −5.77 eV, and the next band begins 2.30 eV above that.", "The rest of the states lies in shells that aren't named, such as most elements' outer s, or in no orbital, as between the atoms. At the conduction-band bottom it is so large that the named shells are a poor description. Most metals' empty p shells aren't projected on, so their neighbours' counts and shares take in part of that weight."]}, "run_times": {"this_property": ["Our DFT code, r²SCAN+rVV10 single point with density of states (9 atoms, 4×4×4 k-mesh, 9×9×9 k-mesh for the density of states): 8 s on 16 vCPUs (Intel Xeon)."]}}